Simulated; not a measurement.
{"material": "amorphous SiO₂/largely crystalline HfO₂ with an oxide layer of Sn", "family": "dipole layers between amorphous silica and largely crystalline hafnia", "design": {"dopant": "Sn", "codopant": null, "share": 50}, "added_cations_1e14_per_cm2": {"Sn": 7.26}, "method": "Learned potentials made this structure. NEP89 quenched the two films, and PET-MAD relaxed them, and then, with every mass set to 25 u, melted the middle of the stack at 5000 K, held it at 3200 K for 4.5 ps, cooled it to 1400 K in 9 ps and then to 100 K, and relaxed it. r²SCAN at 500 eV (PAW, Γ point, dipole correction) then relaxed it for up to 12 steps, towards 0.12 eV/Å. Atoms tagged 0 stayed where the potentials put them, and those tagged 2 moved as one body. The undoped stacks' and crystalline oxides' values were calculated beforehand in the DFT code, with the same PAW files. A threshold shift is the vacuum step of a blank, which is the same stack with a layer of HfO₂, less this stack's.", "check_against_measurements": "This method missed its check: for six elements, differences between mean shifts were 0.32 V off, where 0.25 was allowed and predicting no change gives 0.44. That supports a large change's direction, and not its size. The other quantities are unchecked. No measured shift was compared for Sn.", "limits": "There is no silicon channel, gate metal or fixed charge, and the layer was put at the interface by hand. The potentials have no explicit long-range electrostatics. PET-MAD's energies favour large dipoles more than r²SCAN's do, so it probably exaggerates differences between layers. The slab's free faces can set its gap. The melt's height is fixed by an assumed volume for each oxide, which the added thickness mostly repeats.", "note": "This is one small glass. Its step scatters from glass to glass by 0.6 to 1.2 V, depending on the layer, so only the mean of many is a prediction. A state's shares are as the DFT code divides it among the atoms, and another division would give other shares.", "zero_of_the_shifts": "The blank only adds HfO₂ to HfO₂, which should shift nothing, yet its vacuum step lies 0.26 ± 0.05 V from that of the stack with no layer, for an unknown cause. So the zero of these shifts is unsure by about that much, and those from the blank were mostly more negative than the measured ones. This layer's mean shift is negative from the blank and positive from the stack with no layer, so the calculation doesn't show which way it moves a threshold.", "threshold_shift_of_all_cells_V": {"mean": -0.005, "standard_error": 0.066, "cells": 121, "mean_from_the_stack_with_no_layer": 0.246}, "r2SCAN": {"vacuum_step_hafnia_less_silica_eV": -1.421, "slab_gap_eV": 2.882, "highest_filled_state_shares": {"Si": 0.0, "O": 0.95, "Hf": 0.05, "Sn": 0.0}, "lowest_empty_state_shares": {"Si": 0.03, "O": 0.6, "Hf": 0.03, "Sn": 0.34}, "threshold_shift_V": -0.185, "largest_force_left_eV_per_angstrom": 0.095, "dopants": {"Sn": {"effective_coordination_number": 5.42, "oxygen_bond_angstrom": 2.047, "share_of_its_oxygens_on_Si": 0.37, "share_of_its_oxygens_on_Hf": 0.53}}, "Si_O_Si_bridges": 42, "oxygens_on_one_Si": 12, "O_O_bonds": 0}, "structure_from_the_learned_potentials": {"cell_angstrom": [10.5, 10.5, 29.0], "elements": "Si Si O O Si O O Si O Si Si Si O O O O Si Si O O O O Si O O O O O Si O Si O O O O O Si O Si O Si O O O O O O O O O Si O Si Si Si Si O Si O O O O O Si Si O O O O O O Si O Hf O Hf O O O O O O O O O Hf O Hf Hf O O O O O O Hf Hf O Hf Hf O O O O O O Hf Hf O Hf Hf Hf O O Hf O Hf O O Hf O Hf O O Hf Hf O Hf O O O O O O Hf O O O O Hf O Hf O O O Sn O O O O Sn Sn O O O O O Sn O Sn Sn O Sn O O Sn O O", "tags": "011000010001101000101101010110100101011010111000000101110001111011010101222121111121211212211212111121122221112122212222222212112221112211221111111111111111111111111111", "positions_angstrom": [[4.136, 7.156, 6.209], [7.926, 7.76, 14.073], [7.632, 2.142, 10.577], [8.192, 3.64, 8.528], [0.783, 10.255, 5.861], [3.46, 0.611, 8.893], [5.888, 6.121, 8.428], [3.851, 6.368, 11.413], [10.328, 5.417, 7.806], [1.398, 2.364, 6.355], [1.23, 7.497, 5.78], [5.352, 9.113, 15.066], [8.509, 10.366, 11.774], [1.045, 3.868, 5.931], [2.532, 2.811, 9.792], [9.166, 0.664, 8.726], [3.33, 0.616, 7.286], [4.938, 7.411, 8.825], [3.288, 5.113, 10.553], [4.761, 0.127, 6.747], [4.609, 2.693, 13.458], [5.377, 6.181, 15.239], [5.347, 4.935, 7.406], [3.462, 1.032, 11.527], [4.253, 4.158, 8.315], [3.97, 8.322, 15.111], [7.31, 9.97, 6.962], [1.295, 6.817, 9.857], [9.763, 9.655, 12.559], [4.71, 5.647, 6.09], [8.552, 3.373, 10.081], [0.608, 2.029, 7.736], [0.932, 1.259, 5.226], [1.094, 0.698, 10.032], [3.703, 7.352, 7.768], [2.603, 6.808, 12.345], [5.804, 9.42, 7.031], [4.918, 3.047, 10.798], [8.389, 5.124, 12.718], [8.168, 1.87, 6.581], [10.492, 1.522, 9.147], [9.794, 10.191, 6.458], [6.524, 8.556, 14.078], [6.111, 1.031, 12.211], [0.034, 8.656, 11.564], [0.265, 6.257, 5.337], [1.03, 7.616, 7.41], [5.348, 8.243, 5.962], [2.071, 10.156, 6.88], [5.714, 8.797, 8.534], [7.937, 3.423, 6.954], [10.071, 2.78, 10.088], [8.584, 0.428, 7.205], [2.633, 1.231, 10.127], [3.804, 3.8, 9.831], [0.063, 7.194, 10.897], [6.418, 3.913, 6.777], [10.377, 4.962, 6.244], [2.784, 7.264, 5.352], [4.424, 7.457, 10.35], [9.137, 8.818, 13.808], [8.422, 4.564, 11.178], [3.152, 5.061, 14.428], [0.256, 6.779, 8.575], [4.766, 1.925, 11.989], [7.941, 6.673, 12.857], [2.973, 2.084, 6.656], [9.512, 7.217, 9.574], [0.846, 8.879, 5.01], [9.46, 4.612, 13.923], [8.918, 4.305, 5.999], [7.689, 1.249, 11.911], [3.413, 0.416, 23.926], [10.033, 7.414, 22.462], [5.899, 2.165, 22.162], [6.602, 5.322, 20.1], [5.897, 5.664, 22.169], [9.791, 7.039, 20.282], [2.365, 0.386, 19.77], [4.831, 4.286, 20.451], [2.035, 7.67, 17.095], [0.471, 4.673, 17.352], [0.648, 9.162, 22.17], [9.077, 9.655, 17.234], [0.645, 5.665, 22.176], [3.251, 6.667, 15.887], [4.916, 0.111, 14.678], [2.12, 2.165, 23.554], [3.523, 0.735, 17.964], [8.661, 3.913, 23.931], [8.622, 2.17, 21.967], [5.093, 7.038, 20.179], [8.593, 1.524, 18.116], [3.375, 2.172, 21.97], [6.144, 9.096, 16.567], [10.032, 3.914, 22.459], [1.78, 2.173, 20.2], [5.715, 4.796, 18.354], [0.451, 5.647, 19.275], [8.914, 2.46, 19.834], [5.898, 9.163, 22.167], [7.189, 9.476, 18.998], [7.402, 3.599, 20.076], [3.373, 9.162, 21.974], [3.411, 3.914, 23.929], [8.619, 5.663, 21.974], [2.119, 5.663, 23.559], [2.144, 8.644, 18.728], [10.066, 2.381, 15.356], [8.936, 8.162, 18.824], [2.119, 9.163, 23.557], [2.092, 3.423, 17.345], [8.662, 0.417, 23.921], [8.66, 7.414, 23.932], [7.368, 9.163, 23.555], [4.637, 6.902, 17.568], [10.036, 0.415, 22.454], [6.22, 3.913, 23.98], [3.37, 5.663, 21.972], [7.37, 2.165, 23.551], [3.41, 7.413, 23.927], [4.786, 0.415, 22.456], [6.222, 0.416, 23.98], [0.97, 3.913, 23.986], [3.766, 5.486, 19.208], [7.368, 5.663, 23.557], [0.226, 9.138, 19.144], [6.482, 5.599, 16.748], [0.973, 0.415, 23.98], [0.97, 7.416, 23.99], [6.22, 7.415, 23.983], [4.078, 9.411, 18.728], [10.211, 0.901, 20.271], [5.463, 1.094, 17.417], [4.782, 3.914, 22.455], [8.622, 9.16, 21.972], [0.73, 2.248, 18.406], [2.129, 6.811, 19.601], [0.648, 2.166, 22.167], [4.783, 7.412, 22.456], [3.324, 2.498, 18.803], [0.0, 0.346, 18.13], [7.279, 6.793, 18.541], [9.888, 6.791, 17.768], [3.189, 2.057, 16.244], [1.469, 5.394, 13.213], [8.201, 6.958, 15.491], [1.785, 10.344, 17.326], [7.112, 4.261, 13.477], [3.229, 4.999, 17.257], [0.12, 2.143, 13.483], [7.311, 0.22, 17.224], [7.215, 1.439, 15.516], [1.005, 6.288, 14.971], [5.808, 3.74, 15.647], [8.264, 4.534, 16.448], [2.037, 4.299, 19.517], [8.173, 3.125, 14.972], [1.379, 3.425, 12.782], [5.096, 4.72, 13.866], [5.668, 8.246, 18.581], [10.406, 6.044, 12.038], [9.872, 5.799, 16.003], [0.346, 0.258, 13.06], [10.16, 3.944, 20.299], [5.098, 1.876, 15.464], [8.57, 2.084, 13.059], [5.114, 5.824, 12.257]]}, "structure_after_r2SCAN": {"cell_angstrom": [10.5, 10.5, 29.0], "elements": "Si Si O O Si O O Si O Si Si Si O O O O Si Si O O O O Si O O O O O Si O Si O O O O O Si O Si O Si O O O O O O O O O Si O Si Si Si Si O Si O O O O O Si Si O O O O O O Si O Hf O Hf O O O O O O O O O Hf O Hf Hf O O O O O O Hf Hf O Hf Hf O O O O O O Hf Hf O Hf Hf Hf O O Hf O Hf O O Hf O Hf O O Hf Hf O Hf O O O O O O Hf O O O O Hf O Hf O O O Sn O O O O Sn Sn O O O O O Sn O Sn Sn O Sn O O Sn O O", "tags": "011000010001101000101101010110100101011010111000000101110001111011010101222121111121211212211212111121122221112122212222222212112221112211221111111111111111111111111111", "positions_angstrom": [[4.136, 7.156, 6.209], [7.622, 7.795, 13.911], [7.549, 2.134, 10.518], [8.192, 3.64, 8.528], [0.783, 10.255, 5.861], [3.46, 0.611, 8.893], [5.888, 6.121, 8.428], [3.714, 6.382, 11.344], [10.328, 5.417, 7.806], [1.398, 2.364, 6.355], [1.23, 7.497, 5.78], [5.01, 9.146, 14.826], [8.411, 10.393, 11.711], [1.045, 3.868, 5.931], [2.47, 2.796, 9.749], [9.166, 0.664, 8.726], [3.33, 0.616, 7.286], [4.938, 7.411, 8.825], [3.172, 5.101, 10.502], [4.761, 0.127, 6.747], [4.395, 2.721, 13.342], [5.075, 6.223, 15.116], [5.347, 4.935, 7.406], [3.379, 1.003, 11.495], [4.253, 4.158, 8.315], [3.648, 8.324, 14.81], [7.31, 9.97, 6.962], [1.25, 6.848, 9.876], [9.61, 9.649, 12.539], [4.71, 5.647, 6.09], [8.504, 3.356, 10.074], [0.608, 2.029, 7.736], [0.932, 1.259, 5.226], [1.052, 0.677, 10.014], [3.703, 7.352, 7.768], [2.467, 6.813, 12.276], [5.804, 9.42, 7.031], [4.843, 3.04, 10.752], [8.136, 5.133, 12.664], [8.168, 1.87, 6.581], [10.471, 1.533, 9.141], [9.794, 10.191, 6.458], [6.23, 8.608, 13.869], [6.012, 1.056, 12.185], [-0.064, 8.691, 11.551], [0.265, 6.257, 5.337], [1.03, 7.616, 7.41], [5.348, 8.243, 5.962], [2.071, 10.156, 6.88], [5.714, 8.797, 8.534], [7.937, 3.423, 6.954], [10.024, 2.764, 10.113], [8.584, 0.428, 7.205], [2.58, 1.216, 10.093], [3.735, 3.796, 9.797], [-0.026, 7.245, 10.858], [6.418, 3.913, 6.777], [10.377, 4.962, 6.244], [2.784, 7.264, 5.352], [4.346, 7.465, 10.317], [8.886, 8.803, 13.719], [8.308, 4.549, 11.153], [2.9, 5.02, 14.302], [0.256, 6.779, 8.575], [4.662, 1.916, 11.926], [7.706, 6.69, 12.71], [2.973, 2.084, 6.656], [9.479, 7.26, 9.508], [0.846, 8.879, 5.01], [9.206, 4.702, 13.895], [8.918, 4.305, 5.999], [7.579, 1.26, 11.86], [2.9, 0.499, 23.676], [9.519, 7.496, 22.212], [5.386, 2.247, 21.912], [6.151, 5.42, 19.912], [5.383, 5.746, 21.919], [9.349, 7.142, 20.06], [1.87, 0.49, 19.482], [4.371, 4.351, 20.214], [1.651, 7.806, 16.825], [0.08, 4.785, 17.165], [0.134, 9.245, 21.92], [8.655, 9.732, 16.995], [0.132, 5.747, 21.926], [2.887, 6.739, 15.698], [4.578, 0.155, 14.473], [1.606, 2.247, 23.304], [3.082, 0.819, 17.718], [8.148, 3.995, 23.681], [8.109, 2.252, 21.717], [4.626, 7.127, 19.958], [8.136, 1.618, 17.84], [2.862, 2.254, 21.72], [5.746, 9.13, 16.349], [9.519, 3.997, 22.209], [1.295, 2.29, 19.955], [5.278, 4.898, 18.153], [0.008, 5.717, 19.083], [8.445, 2.534, 19.572], [5.384, 9.246, 21.917], [6.751, 9.549, 18.776], [6.965, 3.711, 19.852], [2.86, 9.245, 21.724], [2.897, 3.996, 23.679], [8.106, 5.746, 21.724], [1.605, 5.745, 23.309], [1.715, 8.726, 18.484], [9.848, 2.425, 15.336], [8.523, 8.256, 18.595], [1.605, 9.245, 23.307], [1.651, 3.477, 17.064], [8.148, 0.499, 23.671], [8.146, 7.496, 23.682], [6.854, 9.245, 23.305], [4.186, 6.993, 17.378], [9.522, 0.497, 22.204], [5.707, 3.995, 23.73], [2.857, 5.746, 21.722], [6.856, 2.247, 23.301], [2.896, 7.496, 23.677], [4.272, 0.497, 22.206], [5.709, 0.498, 23.73], [0.457, 3.995, 23.736], [3.317, 5.553, 18.987], [6.854, 5.745, 23.307], [-0.191, 9.232, 18.87], [6.174, 5.645, 16.606], [0.459, 0.498, 23.73], [0.456, 7.498, 23.74], [5.706, 7.497, 23.733], [3.647, 9.514, 18.517], [9.71, 0.975, 20.016], [5.06, 1.15, 17.213], [4.268, 3.996, 22.205], [8.108, 9.243, 21.722], [0.247, 2.368, 18.171], [1.673, 6.898, 19.334], [0.134, 2.248, 21.917], [4.269, 7.494, 22.206], [2.837, 2.586, 18.529], [-0.414, 0.45, 17.862], [6.864, 6.872, 18.371], [9.472, 6.878, 17.555], [2.805, 2.122, 15.973], [1.285, 5.394, 13.084], [7.85, 6.987, 15.328], [1.362, 10.471, 17.046], [6.884, 4.256, 13.396], [2.783, 5.057, 17.053], [-0.052, 2.11, 13.483], [6.889, 0.254, 17.009], [6.88, 1.453, 15.297], [0.76, 6.3, 14.82], [5.511, 3.761, 15.534], [7.945, 4.571, 16.332], [1.59, 4.378, 19.346], [7.907, 3.13, 14.912], [1.13, 3.418, 12.734], [4.856, 4.738, 13.776], [5.224, 8.329, 18.372], [10.264, 6.082, 11.962], [9.547, 5.876, 15.786], [0.171, 0.223, 13.137], [9.694, 4.01, 20.057], [4.749, 1.92, 15.289], [8.432, 2.118, 13.012], [4.976, 5.832, 12.182]]}, "run_times": ["melt and quench of 2 cells with the learned potential PET-MAD, 64 runs (168 atoms): 2,210 to 6,397 s each on 4 vCPUs (AMD EPYC, Intel Xeon).", "r²SCAN relaxation, 126 runs (168 atoms): 108 to 1,826 s each on 16 vCPUs (AMD EPYC, Intel Xeon).", "HSE06 single point, 4 runs (168 atoms): 455 to 894 s each on 16 vCPUs (AMD EPYC, Intel Xeon)."]}